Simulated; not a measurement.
{"formula": "Cs3Li2UCl9", "space_group": "P-3m1", "property": "relaxed structure and formation energy", "method": {"name": "r²SCAN+U (U = 1 eV on uranium)", "program": "dft", "known_error": "On oxides and halides of Ce and uranium in our tests, it missed measured formation enthalpies by 0.04 eV per atom on average."}, "notes": ["A learned potential took the relaxation's first steps, and DFT finished it. No distortion of lower symmetry was looked for, except any that an order of spins or orbitals brings, so the crystal may be unstable against one.", "The values with spin–orbit coupling rest on a further run, with no atom moved and the spins started along c. All the others leave it out.", "The hull is built from a list of measured and predicted phases of these elements, in the same method. Most of those were relaxed by a learned potential and then loosely by DFT, which in a few left the potential's cell as it was.", "The energies of the metals with a U, and of O₂, F₂ and Cl₂, each have a shift that is fitted to measured formation enthalpies.", "A label such as Cs1 counts that element's sites, in the structure's order.", "The formation energy is relative to bcc Cs, bcc Li, uranium's fitted energy and Cl₂'s fitted energy.", "Our list of phases has no other structure of this formula, so none was compared.", "The moments on uranium are the spins alone, without the orbital moment, which opposes the spin and is usually as large or larger. The real moments on uranium, and their order, may be quite different, or they may vanish.", "Uranium has no stable isotope, so this crystal is radioactive.", "The formation energy isn't corrected for spin–orbit coupling.", "In our tests on UO₂, CeO₂ and CeF₃, the gap in r²SCAN+U was about 1 to 3 eV too narrow (against the measured gaps in Chen and Kaltsoyannis, J. Phys. Chem. C 126, 11426, 2022; Lukens et al., Chemical Science, 2023; and Itoh et al., Journal of Luminescence, 2009).", "With spin–orbit coupling a gap in r²SCAN+U is usually too narrow, so it needn't be nearer the real one than the gap without.", "r²SCAN+U can choose the wrong magnetic order, or give one to a crystal that really has none."], "caution": "Some of these results are doubtful; see the notes after them.", "structure": {"cell": {"a": 7.442, "c": 9.404}, "sites": [["Cs", "1a", 0, 0, 0], ["Cs", "2d", "1/3", "2/3", 0.3034], ["Li", "2d", "1/3", "2/3", 0.9017], ["U", "1b", 0, 0, 0.5], ["Cl", "3e", 0.5, 0, 0], ["Cl", "6i", 0.1658, 0.8342, 0.6627]], "relaxed_in": "r²SCAN+U (U = 1 eV on uranium)", "before_relaxation": {"source": "a calculated one from the Alexandria database", "space_group": "P-3m1", "cell": {"a": 7.573, "c": 9.659}, "sites": [["Cs", "1a", 0, 0, 0], ["Cs", "2d", "1/3", "2/3", 0.3034], ["Li", "2d", "1/3", "2/3", 0.9112], ["U", "1b", 0, 0, 0.5], ["Cl", "3e", 0.5, 0, 0], ["Cl", "6i", 0.163, 0.837, 0.6581]]}}, "values": {"formation_energy_eV_per_atom": -2.21, "energy_above_hull_meV_per_atom": 15, "band_gap_eV": 1.84, "gap_is_direct": false, "least_direct_gap_eV": 1.91, "density_g_per_cm3": 3.57, "volume_Å3_per_atom": 30.07, "magnetic_order": "ferromagnetic", "kind_of_order_is_decided_in_this_method": false, "net_moment_μB_per_formula_unit": 2.0, "band_gap_with_spin_orbit_eV": 1.54, "dimensions_of_bonding": 3, "is_polar": false, "nearest_neighbours_Å": {"Li–Cl": 2.34, "U–Cl": 2.63, "Cs–Cl": 3.57}, "neighbours": {"Cs1": "12 Cl (6 at 3.72 and 6 at 3.82 Å) [CsCl₁₂ cuboctahedron]", "Cs2": "12 Cl (3 at 3.57, 6 at 3.73 and 3 at 4.01 Å) and 1 Li at 3.78 Å [CsCl₁₂ cuboctahedron]", "Li": "6 Cl (3 at 2.34 and 3 at 3.12 Å) [LiCl₆ octahedron, uneven bonds, angles 74 to 105°]", "U": "6 Cl at 2.63 Å [UCl₆ octahedron]", "Cl1": "2 Li at 2.34 Å (180° apart) and 4 Cs (2 at 3.57 and 2 at 3.72 Å)", "Cl2": "1 U at 2.63 Å, 1 Li at 3.12 Å and 4 Cs (2 at 3.73, 1 at 3.82 and 1 at 4.01 Å)"}, "lowest_mixture_of_other_formulas": [{"formula": "Cs2UCl6", "space_group": "P-3m1", "share_of_atoms": 0.6, "formation_energy_eV_per_atom": -2.285, "structure_is_from": "the Materials Project"}, {"formula": "CsLi2Cl3", "space_group": "Pbcn", "share_of_atoms": 0.4, "formation_energy_eV_per_atom": -2.133, "structure_is_from": "the Materials Project"}], "energy_above_that_mixture_meV_per_atom": 15}, "notes_on_the_results": {"notes": ["Another state ties with parallel spins, which are shown by convention.", "Through its 6 Cl, Li shares corners with 3 Li (Li–Cl–Li 180°) and 3 U. Through its 6 Cl, U shares corners with 6 Li. That count leaves out Cs.", "The magnetic order is undecided, since the lowest states are too close to rank with confidence. The spins lie 7.4 Å or more apart and hardly couple, so they would be paramagnetic at all but the lowest temperatures.", "The gap depends on the order: in r²SCAN+U and on the same k-points, another state, with opposed spins and no net moment, has a gap that is 0.07 eV wider.", "Occupations of the f shells' natural orbitals, out of 1 for each spin, with U = 1 eV on uranium: U, majority 1.00 × 2, 0.14 × 2, 0.07, 0.04 × 2 and minority 0.09 × 3, 0.04 × 2, 0.03, 0.00. These 5f orbitals are found without spin–orbit coupling, which would mix them, so the real states are combinations of them.", "The electrons with a U may settle in several states, and this is the lowest that a search found in this cell.", "The band gap is indirect, from Γ to M. Both edges of the gap belong to the majority spin. The least direct gap within one spin lies at M."]}, "run_times": {"relaxation_and_ground_state": ["The learned potential PET-OMat, first guess at the structure, which DFT may not use (15 atoms): 9 s on 4 vCPUs (AMD EPYC).", "r²SCAN+U single point, 9 runs: from 12 s (15 atoms, 18 k-points, light settings) to 58 s (15 atoms, 48 k-points, spin-polarised, light settings) on 4 vCPUs (Intel Xeon), summing to 6.6 min.", "r²SCAN+U single point, 5 runs (spin-polarised): from 27 s (15 atoms, 100 k-points) to 2.5 min (30 atoms, 72 k-points) on 16 vCPUs (Intel Xeon), summing to 5.0 min.", "r²SCAN+U search for the lowest filling of the orbitals, 2 runs (15 atoms, 9 k-points, spin-polarised, light settings): 26 to 36 s each on 4 vCPUs (Intel Xeon).", "r²SCAN+U relaxation (15 atoms, 18 k-points, spin-polarised, 6 steps): 55 s on 16 vCPUs (Intel Xeon).", "r²SCAN+U single point with band energies, 2 runs (15 atoms, 144 k-points, spin-polarised): 40 s (bands at 8 k-points) and 62 s (bands at 24 k-points) on 16 vCPUs (Intel Xeon).", "r²SCAN+U single point with band energies (15 atoms, 18 k-points, bands at 11 k-points, spin-polarised): 82 s on 4 vCPUs (Intel Xeon).", "r²SCAN+U+SOC single point with band energies, 2 runs (15 atoms, 18 k-points): 62 s (bands at 11 k-points) and 4.3 min (with a search for the band edges over many further k-points) on 16 vCPUs (Intel Xeon).", "Together these used 4.1 vCPU-hours."]}}